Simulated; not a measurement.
{"formula": "In2BP3O12", "space_group": "P6_3/m", "property": "relaxed structure and ground state", "method": {"name": "r²SCAN+D3", "program": "dft", "in_general": "The crystal is relaxed with density functional theory in a plane-wave PAW code, using r²SCAN+D3, with spin. That is r²SCAN, a meta-GGA functional, with the D3(BJ) correction for dispersion forces. DFT starts from a learned potential's guess (PET-MAD or PET-OMat) where that lies near the starting structure, and from the starting structure too where the guess goes far. A few collinear magnetic orders are tried wherever a moment survives, and the relaxation keeps the starting symmetry unless such an order lowers it. All this is at 0 K, for perfectly ordered crystals, without zero-point energy, spin–orbit coupling or a Hubbard U. D3 adds an attraction between pairs of atoms, whose strength goes by their elements and their numbers of neighbours. It is used with Becke–Johnson damping and without its three-body term. D4 has one, but its pair terms differ too, since they depend on charges and have other fitted numbers. In the binding between layers, chains or molecules, that difference outweighed the triples in about half of 38 crystals that we compared. For some elements the pairs' strength can change abruptly with the number of neighbours, which put steps of up to 75 meV per atom in the energies of their measured crystals as we scaled the cells. Such steps turned up with Cr, Mn, Fe, Co, Ni, Ge, Mo, Tc, Ru, Pd, In, Sn, W, Re, Tl and Pb, though seldom with some of them."}, "notes": ["The dispersion term of r²SCAN+D3 can change abruptly with an atom's number of neighbours. As we scaled measured crystals' cells, this put steps of up to 5 meV per atom in the energies of some with In. We didn't check this crystal or its elements' references for such a step. One could make its cell and energy wrong."], "values": {"volume_Å3_per_atom": 12.47, "density_g_per_cm3": 3.89, "formation_energy_eV_per_atom": -2.338, "band_gap_eV": 4.92, "least_direct_gap_eV": 4.92, "magnetic_order": "none"}, "structure": {"cell": {"a": 8.166, "c": 7.771}, "sites": [["In", "4f", "1/3", "2/3", 0.0448], ["B", "2a", 0, 0, 0.25], ["P", "6h", 0.3498, 0.042, 0.25], ["O", "6h", 0.0639, 0.1891, 0.25], ["O", "6h", 0.1227, 0.5143, 0.25], ["O", "12i", 0.1552, 0.7376, 0.5861]], "relaxed_in": "r²SCAN+D3", "starting_structure": "a measured one from the Crystallography Open Database", "before_relaxation": {"space_group": "P6_3/m", "cell": {"a": 8.17, "c": 7.737}, "sites": [["In", "4f", "1/3", "2/3", 0.0442], ["B", "2a", 0, 0, 0.25], ["P", "6h", 0.3506, 0.0417, 0.25], ["O", "6h", 0.0611, 0.188, 0.25], ["O", "6h", 0.1251, 0.5137, 0.25], ["O", "12i", 0.1539, 0.7338, 0.5866]]}}, "measured": ["Measured at an unlisted temperature: a = 8.170 Å and c = 7.737 Å (Zhang et al., Journal of Solid State Chemistry, 2010; COD 1563587). The relaxed volume is 0.3% larger. In the measured cell, the relaxed fractional coordinates put every atom within 0.03 Å of its measured place."], "notes_on_the_results": {"notes": ["Relaxed In₂BP₃O₁₂: space group P6_3/m, 36 atoms in the primitive cell, 12.47 Å³ per atom, 3.89 g/cm³", "Neighbours: In has 6 O (3 at 2.08 and 3 at 2.22 Å) [InO₆ octahedron, angles 74 to 98°]. B has 3 O at 1.36 Å. P has 4 O (2 at 1.51, 1 at 1.54 and 1 at 1.59 Å). O1 has 1 B at 1.36 Å and 1 P at 1.59 Å (B–O–P 132°). O2 has 1 P at 1.54 Å and 2 In at 2.22 Å. O3 has 1 P at 1.51 Å and 1 In at 2.08 Å (P–O–In 141°). The shortest In–In distance is 3.19 Å.", "Formation energy: −2.338 eV per atom, from fcc In (space group Fm-3m, not its usual form), α-rhombohedral B (space group R-3m), black P (space group Cmce; measured enthalpies usually start from red P or else from white P, which lies higher) and O₂ molecules.", "Magnetism: no moments survive from a start with parallel spins.", "Band gap (r²SCAN+D3): 4.92 eV, direct, at Γ."]}, "run_times": {"this_calculation": ["The learned potential PET-MAD, first guess at the structure, which DFT may not use (36 atoms): 11 s on 4 vCPUs (AMD EPYC).", "r²SCAN+D3 single point (36 atoms, 3×3×3 k-mesh, spin-polarised): 16 s on 4 vCPUs (AMD EPYC).", "r²SCAN+D3 single point (36 atoms, 5×5×5 k-mesh): 10 s on 16 vCPUs (AMD EPYC).", "r²SCAN+D3 relaxation (36 atoms, 3×3×3 k-mesh, 8 steps): 13 s on 16 vCPUs (AMD EPYC).", "r²SCAN+D3 single point with band energies (36 atoms, 3×3×3 k-mesh, bands at 48 k-points): 29 s on 16 vCPUs (Intel Xeon).", "r²SCAN+D3 single point with band energies (36 atoms, 3×3×3 k-mesh, bands at 3 k-points): 7 s on 4 vCPUs (AMD EPYC).", "s-dftd3, D3 dispersion energies at several volumes (36 atoms): 1 s on 4 vCPUs (AMD EPYC).", "Together these used 16 vCPU-minutes."]}}